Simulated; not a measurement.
{"formula": "Ni5AlTe2", "space_group": "I4/mmm", "property": "one free layer's structure and bands, and the energy to peel it off the crystal", "method": {"name": "r²SCAN+rVV10", "program": "dft", "known_error": "Layers with moments or a Hubbard U are all but untested against measurement, and in our tests of r²SCAN+rVV10 on others its exfoliation energies lay within the wide scatter of measurements for three crystals and 35% under the one measurement for a fourth, and of gapless layers only graphene has been compared, whose work function it put 0.3 eV too low."}, "notes": ["The layer's values leave out spin–orbit coupling.", "The free layer keeps the order of spins that it has within the crystal, and no other was tried.", "r²SCAN can give a metal moments that the real one lacks, so the layer's may be false, and so may the bands that it has with them.", "The shortest contact between the crystal's layers is Te–Te.", "The layer was relaxed with about 14 Å of vacuum between its images, keeping its symmetry, and wasn't tested for distortions or unstable vibrations. Its cell is converged to about 0.3% by its stress, with any steps made between relaxations in fixed cells.", "The space group and the ground state are the bulk crystal's, as are the sizes of the errors in the later notes, though their warnings about the method hold for the layer too."], "caution": "The crystal's structure or ground state is in some doubt; see the notes after the results.", "structure": {"free_layer": {"layer_group_in_its_standard_setting": "p4/mmm", "cell": {"a": 3.584, "b": 3.584, "gamma": 90.0}, "columns": ["element", "x", "y", "height_Å", "moment_within_its_sphere_μB"], "atoms": [["Ni", 0.0, 0.5, -1.716, -0.16], ["Ni", 0.5, 0.0, -1.716, -0.16], ["Ni", 0.0, 0.0, 0.0, 0.0], ["Ni", 0.0, 0.5, 1.716, 0.16], ["Ni", 0.5, 0.0, 1.716, 0.16], ["Al", 0.5, 0.5, 0.0, 0.0], ["Te", 0.0, 0.0, -3.432, -0.01], ["Te", 0.0, 0.0, 3.432, 0.01]], "relaxed_in": "r²SCAN+rVV10"}, "bulk_crystal": {"cell": {"a": 3.625, "c": 19.541}, "sites": [["Ni", "2a", 0, 0, 0], ["Ni", "8g", 0, 0.5, 0.0859], ["Al", "2b", 0, 0, 0.5], ["Te", "4e", 0, 0, 0.1725]], "relaxed_in": "r²SCAN+rVV10", "starting_structure": "a guess, made by putting other elements into another crystal's structure, and relaxing or resizing it with learned potentials"}}, "values": {"exfoliation_energy_meV_per_Å2": 26.2, "exfoliation_energy_meV_per_atom": 43, "layer_band_gap_eV": 0.0, "layer_states_at_fermi_level_per_eV_per_atom": 0.33, "layer_work_function_eV": 4.42, "layer_magnetic_order": "antiferromagnetic", "layer_thickness_between_outermost_nuclei_Å": 6.86, "layer_strain_when_freed_percent": -1.1, "layer_spacing_in_the_crystal_Å": 9.77, "shortest_contact_between_layers_Å": 3.97}, "ground_state": {"method": "r²SCAN+rVV10", "program": "dft", "energy_above_hull_meV_per_atom": 0, "magnetic_order": "antiferromagnetic", "kind_of_order_is_decided_in_this_method": false}, "notes_on_the_results": {"notes": ["The remaining notes are on the crystal's structure and ground state.", "The magnetic order is undecided, since the lowest states are too close to rank with confidence. Only some starts reach its moments, and DFT often gives such a metal moments that the real one lacks, so this one's may not be real."]}, "run_times": {"this_property": ["r²SCAN+rVV10 single point, 3 runs (8 atoms, spin-polarised): from 15 s (256 k-points, cell with vacuum) to 91 s (1,575 k-points) on 16 vCPUs (AMD EPYC), summing to 2.6 min.", "r²SCAN+rVV10 single point (8 atoms, 225 k-points, spin-polarised, cell with vacuum): 44 s on 4 vCPUs (AMD EPYC).", "r²SCAN+rVV10 relaxation in a fixed cell, 3 runs (8 atoms, 225 k-points, spin-polarised, cell with vacuum): from 16 s (4 steps) to 20 s (5 steps) on 16 vCPUs (AMD EPYC), summing to 55 s.", "r²SCAN+rVV10 single point with band energies (8 atoms, 256 k-points, bands at 100 k-points, spin-polarised, cell with vacuum): 32 s on 16 vCPUs (AMD EPYC).", "Together these used 68 vCPU-minutes."]}}